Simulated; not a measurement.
{"material": "amorphous SiO₂/largely crystalline HfO₂ with an oxide layer of 75% Nb and 25% Mo", "family": "dipole layers between amorphous silica and largely crystalline hafnia", "design": {"dopant": "Mo", "codopant": "Nb", "share": 75}, "added_cations_1e14_per_cm2": {"Mo": 1.81, "Nb": 5.44}, "method": "Learned potentials made this structure. NEP89 quenched the two films, and PET-MAD relaxed them, and then, with every mass set to 25 u, melted the middle of the stack at 5000 K, held it at 3200 K for 4.5 ps, cooled it to 1400 K in 9 ps and then to 100 K, and relaxed it. r²SCAN at 500 eV (PAW, Γ point, dipole correction) then relaxed it for up to 12 steps, towards 0.12 eV/Å. Atoms tagged 0 stayed where the potentials put them, and those tagged 2 moved as one body. The undoped stacks' and crystalline oxides' values were calculated beforehand in the DFT code, with the same PAW files. A threshold shift is the vacuum step of a blank, which is the same stack with a layer of HfO₂, less this stack's.", "check_against_measurements": "This method missed its check: for six elements, differences between mean shifts were 0.32 V off, where 0.25 was allowed and predicting no change gives 0.44. That supports a large change's direction, and not its size. The other quantities are unchecked. No measured shift was compared for Mo. No measured shift was compared for Nb.", "limits": "There is no silicon channel, gate metal or fixed charge, and the layer was put at the interface by hand. The potentials have no explicit long-range electrostatics. PET-MAD's energies favour large dipoles more than r²SCAN's do, so it probably exaggerates differences between layers. The slab's free faces can set its gap. The melt's height is fixed by an assumed volume for each oxide, which the added thickness mostly repeats.", "note": "This is one small glass. Its step scatters from glass to glass by 0.6 to 1.2 V, depending on the layer, so only the mean of many is a prediction. A state's shares are as the DFT code divides it among the atoms, and another division would give other shares.", "zero_of_the_shifts": "The blank only adds HfO₂ to HfO₂, which should shift nothing, yet its vacuum step lies 0.26 ± 0.05 V from that of the stack with no layer, for an unknown cause. So the zero of these shifts is unsure by about that much, and those from the blank were mostly more negative than the measured ones. This layer's mean shift is negative from the blank and positive from the stack with no layer, so the calculation doesn't show which way it moves a threshold.", "threshold_shift_of_all_cells_V": {"mean": -0.178, "standard_error": 0.065, "cells": 124, "mean_from_the_stack_with_no_layer": 0.084}, "r2SCAN": {"vacuum_step_hafnia_less_silica_eV": -0.571, "slab_gap_eV": 2.338, "highest_filled_state_shares": {"O": 0.95, "Si": 0.0, "Hf": 0.05, "Nb": 0.0, "Mo": 0.0}, "lowest_empty_state_shares": {"O": 0.36, "Si": 0.0, "Hf": 0.04, "Nb": 0.09, "Mo": 0.52}, "threshold_shift_V": -0.798, "largest_force_left_eV_per_angstrom": 0.218, "dopants": {"Mo": {"effective_coordination_number": 4.24, "oxygen_bond_angstrom": 1.814, "share_of_its_oxygens_on_Si": 0.1, "share_of_its_oxygens_on_Hf": 0.6}, "Nb": {"effective_coordination_number": 4.53, "oxygen_bond_angstrom": 1.911, "share_of_its_oxygens_on_Si": 0.33, "share_of_its_oxygens_on_Hf": 0.52}}, "Si_O_Si_bridges": 42, "oxygens_on_one_Si": 12, "O_O_bonds": 0}, "structure_from_the_learned_potentials": {"cell_angstrom": [10.5, 10.5, 30.0], "elements": "O O Si O O O O Si Si O O Si O O O Si O O Si Si Si O O Si O O O Si O O Si Si O O O O O Si Si O O O Si Si O O Si O O Si O O O O O O O O O Si O Si Si O O O O Si Si O O Si Hf O O O Hf Hf O O O Hf O Hf O Hf Hf O O Hf Hf O O O O Hf O O O O Hf Hf O Hf Hf O O O O O O O O O Hf Hf Hf Hf O O O O O Hf O O Hf O O O O Hf O O O Hf Hf O O O Hf O O O O O Nb O O Nb Nb O O O O O Mo O O O O O Nb Mo O Nb O O O O O Nb O", "tags": "10001011101011000110110111110011001110110101000100010101111001010000100011221212111121222222212221121212211211221112122212211111111212221122122111111111111111111111111111111", "positions_angstrom": [[9.942, 1.625, 11.41], [0.514, 7.755, 8.034], [7.578, 5.099, 6.073], [5.448, 2.96, 7.427], [10.462, 9.757, 10.682], [6.96, 9.418, 5.856], [7.989, 0.168, 12.902], [8.423, 1.458, 11.992], [2.636, 0.545, 9.462], [1.35, 4.02, 5.489], [9.65, 7.673, 12.041], [0.034, 3.964, 6.473], [1.251, 1.36, 9.576], [5.124, 1.694, 13.86], [3.249, 5.728, 5.719], [6.077, 6.374, 8.327], [7.47, 6.648, 5.499], [9.985, 6.102, 9.912], [10.328, 0.764, 10.071], [3.808, 7.034, 6.483], [6.502, 5.89, 11.426], [8.188, 2.855, 12.8], [5.039, 7.69, 5.654], [4.924, 3.281, 11.08], [8.605, 5.373, 14.874], [3.651, 2.768, 11.919], [5.764, 4.472, 11.817], [5.196, 8.548, 11.345], [6.71, 7.757, 7.76], [0.316, 5.029, 7.664], [6.429, 0.519, 9.836], [1.614, 10.187, 14.429], [4.504, 6.445, 7.857], [2.979, 3.756, 7.56], [0.839, 3.76, 14.282], [3.139, 0.161, 10.922], [8.06, 5.625, 11.738], [4.164, 3.02, 8.384], [9.578, 6.148, 11.489], [5.035, 1.105, 16.715], [4.05, 3.232, 5.236], [2.046, 6.231, 9.389], [5.555, 2.891, 5.821], [0.351, 8.753, 11.895], [9.461, 0.794, 8.667], [3.743, 1.508, 8.792], [9.966, 0.881, 7.137], [7.791, 1.005, 10.548], [0.534, 10.145, 6.825], [2.902, 4.169, 5.969], [2.411, 9.718, 8.564], [6.271, 6.16, 9.871], [6.595, 4.036, 5.309], [6.068, 7.338, 12.074], [0.008, 2.388, 6.861], [5.96, 9.514, 10.256], [4.858, 9.645, 12.495], [4.012, 7.71, 10.604], [7.824, 0.497, 15.596], [0.559, 6.25, 8.675], [9.084, 4.483, 5.907], [4.195, 8.634, 15.544], [1.488, 8.949, 7.479], [4.518, 3.918, 9.663], [8.576, 0.774, 6.327], [6.12, 1.372, 5.646], [6.996, 5.216, 7.608], [7.029, 0.372, 6.582], [2.638, 6.862, 10.763], [2.605, 8.134, 6.593], [6.599, 0.377, 8.206], [6.583, 7.89, 6.135], [4.284, 3.464, 20.658], [2.712, 9.025, 21.12], [6.481, 5.47, 24.756], [1.562, 0.222, 22.95], [6.917, 0.612, 17.454], [2.673, 8.968, 23.232], [0.402, 4.168, 17.223], [9.339, 3.72, 22.751], [10.173, 8.8, 19.842], [4.313, 6.122, 16.825], [5.36, 1.813, 20.78], [9.161, 3.881, 20.552], [4.039, 1.972, 24.72], [4.477, 0.095, 20.536], [0.086, 0.218, 24.337], [4.092, 0.222, 22.756], [9.287, 1.971, 24.711], [2.676, 1.971, 23.241], [7.923, 5.469, 23.228], [9.286, 5.474, 24.707], [6.482, 8.964, 24.756], [0.604, 0.603, 20.282], [1.23, 1.97, 24.764], [5.337, 0.216, 24.341], [4.089, 3.718, 22.757], [2.422, 5.86, 17.178], [1.655, 6.469, 14.291], [6.808, 3.717, 22.949], [3.605, 7.123, 20.47], [5.336, 7.216, 24.334], [8.468, 0.584, 18.702], [5.337, 3.718, 24.342], [7.925, 1.968, 23.234], [8.123, 5.482, 21.161], [4.721, 6.575, 18.868], [1.559, 3.72, 22.95], [10.376, 5.823, 19.748], [7.201, 8.934, 17.054], [9.336, 7.218, 22.745], [6.809, 0.218, 22.946], [5.762, 4.139, 19.454], [9.438, 2.757, 15.314], [5.981, 8.255, 18.656], [0.084, 3.719, 24.339], [1.553, 9.343, 19.573], [2.673, 5.471, 23.234], [1.228, 5.472, 24.758], [9.34, 0.223, 22.749], [7.759, 7.29, 18.923], [4.087, 7.217, 22.75], [6.482, 1.966, 24.76], [4.49, 2.539, 15.616], [8.414, 2.068, 21.047], [0.9, 1.677, 17.869], [9.091, 0.171, 20.478], [4.465, 8.373, 17.147], [2.807, 1.98, 21.131], [4.262, 7.084, 15.074], [3.174, 5.29, 21.077], [0.084, 7.219, 24.331], [2.046, 7.448, 19.171], [1.556, 7.22, 22.939], [4.039, 8.967, 24.706], [7.923, 8.968, 23.226], [8.172, 7.242, 16.487], [7.053, 2.648, 17.136], [6.807, 7.218, 22.939], [1.231, 8.966, 24.756], [8.964, 7.27, 20.482], [9.288, 8.97, 24.702], [4.037, 5.472, 24.712], [4.943, 4.201, 16.679], [5.105, 8.548, 20.499], [0.68, 0.614, 15.37], [7.251, 9.781, 14.436], [10.41, 5.102, 12.451], [0.683, 9.415, 13.343], [4.01, 0.922, 12.519], [6.759, 4.251, 17.923], [8.174, 8.205, 14.706], [3.456, 4.425, 14.299], [3.042, 3.162, 18.966], [10.075, 6.964, 17.075], [5.822, 10.279, 18.973], [2.064, 5.058, 13.495], [0.563, 3.243, 20.116], [5.529, 1.717, 10.711], [5.448, 9.466, 14.917], [6.635, 6.034, 16.925], [1.63, 7.922, 11.416], [0.71, 2.447, 16.067], [1.71, 2.056, 19.468], [2.931, 0.317, 19.154], [0.721, 5.813, 17.982], [2.724, 9.299, 15.234], [8.025, 9.028, 21.128], [8.431, 4.25, 18.727], [2.766, 5.616, 11.823], [2.514, 0.75, 13.575], [9.311, 4.034, 13.93], [2.536, 2.532, 15.872]]}, "structure_after_r2SCAN": {"cell_angstrom": [10.5, 10.5, 30.0], "elements": "O O Si O O O O Si Si O O Si O O O Si O O Si Si Si O O Si O O O Si O O Si Si O O O O O Si Si O O O Si Si O O Si O O Si O O O O O O O O O Si O Si Si O O O O Si Si O O Si Hf O O O Hf Hf O O O Hf O Hf O Hf Hf O O Hf Hf O O O O Hf O O O O Hf Hf O Hf Hf O O O O O O O O O Hf Hf Hf Hf O O O O O Hf O O Hf O O O O Hf O O O Hf Hf O O O Hf O O O O O Nb O O Nb Nb O O O O O Mo O O O O O Nb Mo O Nb O O O O O Nb O", "tags": "10001011101011000110110111110011001110110101000100010101111001010000100011221212111121222222212221121212211211221112122212211111111212221122122111111111111111111111111111111", "positions_angstrom": [[9.895, 1.478, 11.449], [0.514, 7.755, 8.034], [7.578, 5.099, 6.073], [5.448, 2.96, 7.427], [10.393, 9.638, 10.581], [6.96, 9.418, 5.856], [7.934, 0.049, 12.945], [8.355, 1.27, 11.977], [2.673, 0.512, 9.494], [1.35, 4.02, 5.489], [9.518, 7.568, 11.968], [0.034, 3.964, 6.473], [1.267, 1.283, 9.685], [5.014, 1.433, 14.059], [3.249, 5.728, 5.719], [6.077, 6.374, 8.327], [7.47, 6.648, 5.499], [9.947, 6.065, 9.858], [10.308, 0.683, 10.08], [3.808, 7.034, 6.483], [6.454, 5.846, 11.414], [8.008, 2.729, 12.61], [5.039, 7.69, 5.654], [4.942, 3.216, 11.092], [8.32, 5.181, 14.681], [3.729, 2.666, 12.013], [5.698, 4.456, 11.835], [5.189, 8.512, 11.329], [6.71, 7.757, 7.76], [0.316, 5.029, 7.664], [6.394, 0.444, 9.82], [1.405, 10.013, 14.373], [4.504, 6.445, 7.857], [2.979, 3.756, 7.56], [0.641, 3.643, 14.202], [3.262, 0.083, 10.92], [8.001, 5.497, 11.643], [4.164, 3.02, 8.384], [9.506, 6.047, 11.42], [4.449, 0.415, 16.862], [4.05, 3.232, 5.236], [2.039, 6.198, 9.395], [5.555, 2.891, 5.821], [0.218, 8.64, 11.815], [9.461, 0.794, 8.667], [3.743, 1.508, 8.792], [9.966, 0.881, 7.137], [7.787, 0.747, 10.537], [0.534, 10.145, 6.825], [2.902, 4.169, 5.969], [2.411, 9.718, 8.564], [6.198, 6.128, 9.866], [6.595, 4.036, 5.309], [6.091, 7.318, 12.043], [0.008, 2.388, 6.861], [5.83, 9.446, 10.151], [5.101, 9.645, 12.52], [3.943, 7.658, 10.737], [7.33, 0.073, 15.593], [0.559, 6.25, 8.675], [9.084, 4.483, 5.907], [3.841, 8.366, 15.535], [1.488, 8.949, 7.479], [4.468, 3.873, 9.703], [8.576, 0.774, 6.327], [6.12, 1.372, 5.646], [6.996, 5.216, 7.608], [7.029, 0.372, 6.582], [2.579, 6.778, 10.818], [2.605, 8.134, 6.593], [6.599, 0.377, 8.206], [6.583, 7.89, 6.135], [3.808, 2.827, 20.556], [2.143, 8.329, 20.998], [5.965, 4.765, 24.632], [1.046, -0.483, 22.826], [6.431, 0.019, 17.459], [2.157, 8.264, 23.108], [0.067, 3.743, 17.172], [8.823, 3.015, 22.627], [9.636, 8.15, 19.713], [3.787, 5.728, 16.544], [4.886, 1.188, 20.662], [8.655, 3.144, 20.409], [3.523, 1.267, 24.596], [3.957, -0.51, 20.45], [-0.429, -0.486, 24.213], [3.576, -0.482, 22.632], [8.772, 1.267, 24.587], [2.16, 1.267, 23.117], [7.407, 4.764, 23.104], [8.77, 4.77, 24.583], [5.966, 8.26, 24.632], [0.086, -0.032, 20.098], [0.714, 1.265, 24.64], [4.822, -0.489, 24.217], [3.574, 3.014, 22.633], [1.875, 5.62, 16.873], [1.264, 6.444, 14.191], [6.292, 3.012, 22.825], [3.097, 6.461, 20.337], [4.82, 6.512, 24.21], [8.011, 0.086, 18.618], [4.821, 3.013, 24.218], [7.409, 1.264, 23.11], [7.671, 4.753, 21.05], [4.174, 6.006, 18.687], [1.043, 3.015, 22.826], [9.872, 5.227, 19.595], [6.818, 8.386, 17.149], [8.821, 6.514, 22.621], [6.293, -0.487, 22.822], [5.311, 3.675, 19.494], [9.22, 2.558, 15.08], [5.514, 7.634, 18.642], [-0.432, 3.015, 24.215], [1.02, 8.716, 19.461], [2.157, 4.766, 23.11], [0.713, 4.767, 24.634], [8.825, -0.482, 22.625], [7.126, 6.447, 18.944], [3.571, 6.512, 22.626], [5.966, 1.261, 24.636], [4.334, 2.03, 15.925], [7.9, 1.37, 20.955], [0.534, 1.234, 17.684], [8.586, -0.515, 20.369], [4.036, 7.904, 17.099], [2.339, 1.27, 21.014], [3.909, 6.894, 14.885], [2.671, 4.629, 20.947], [-0.432, 6.514, 24.207], [1.49, 6.784, 19.058], [1.04, 6.515, 22.815], [3.523, 8.263, 24.582], [7.407, 8.264, 23.102], [7.695, 6.805, 16.242], [6.239, 2.187, 17.038], [6.291, 6.514, 22.815], [0.715, 8.262, 24.632], [8.454, 6.563, 20.388], [8.772, 8.265, 24.578], [3.521, 4.767, 24.588], [4.379, 3.822, 16.862], [4.546, 7.913, 20.439], [0.411, 0.44, 15.214], [6.809, 9.573, 14.211], [10.318, 4.976, 12.348], [0.496, 9.309, 13.244], [3.97, 0.837, 12.61], [6.213, 3.88, 17.914], [7.637, 7.969, 14.589], [3.156, 4.526, 14.496], [2.624, 2.505, 18.871], [9.538, 6.543, 17.013], [5.409, 9.659, 19.008], [1.819, 5.023, 13.52], [0.096, 2.595, 20.018], [5.597, 1.707, 10.684], [5.086, 9.208, 14.964], [6.188, 5.561, 16.69], [1.523, 7.826, 11.391], [0.494, 2.248, 15.949], [1.245, 1.424, 19.327], [2.416, -0.346, 19.027], [0.272, 5.459, 17.885], [2.38, 9.072, 15.254], [7.497, 8.339, 20.988], [7.909, 3.493, 18.57], [2.646, 5.522, 11.867], [2.442, 0.495, 13.542], [9.122, 3.867, 13.762], [2.31, 2.289, 15.772]]}, "run_times": ["melt and quench of 2 cells with the learned potential PET-MAD, 64 runs (173 atoms): 2,499 to 8,274 s each on 4 vCPUs (AMD EPYC, Intel Xeon).", "r²SCAN relaxation, 127 runs (173 atoms): 129 to 1,338 s each on 16 vCPUs (AMD EPYC, Intel Xeon).", "HSE06 single point, 4 runs (173 atoms): 445 to 1,099 s each on 16 vCPUs (AMD EPYC, Intel Xeon)."]}